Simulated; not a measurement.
{"molecule": "TaCl4(NSi2H6)", "what": "How tetrachloro(disilylamido)tantalum ionises, takes up an electron and breaks into ions, in the gas", "formula": "H6Cl4NSi2Ta", "ligands": {"NSi2H6": "disilylamido"}, "about": "Each species is calculated as one molecule in vacuum, in its lowest form found. Molecules are chosen to fill series, and some have never been made.", "series": ["The ions of TaCl4X, in the gas", "Ions by the loss of Cl from TaCl4X, in the gas", "Ions by the loss of X from TaCl4X, in the gas"], "method": {"program": "PySCF 2.15.1, with density fitting. Our own code converges most of its orbitals, by direct minimisation, moves the atoms, and does some of its sums in a faster order.", "structures": "Relaxed in ωB97X-D3(BJ) and def2-TZVP (def2-SVP on C and H past 12 atoms), with core potentials beyond Kr, and with diffuse s and p functions for an anion. Differences of its forces gave the harmonic vibrations. Hirshfeld's charges and spins rest on spherical, spin-restricted Hartree–Fock atoms in their ground configurations, with fractional fillings.", "search": "A neutral's shapes, conformers and spins were searched with the learned potential OrbMol-v2, and then with DFT. Each ion was relaxed in its likely spins, first in def2-SVP, from the neutral's structure, from forms that the potential proposed and, with up to 8 atoms, from stretched and bent ones. It's the lowest form that any start reached, even if its bonds changed. Other isomers weren't searched for, and may lie lower.", "energies": "Differences of single points on those structures, with all electrons and scalar relativity (X2C), in x2c-TZVPPall with diffuse s, p and d functions (on H, x2c-TZVPall with a diffuse s). Each electronic state is the lowest found in ωB97X-D3(BJ), and the other methods start from it. Open shells are unrestricted, and so is a singlet where that was found to lower it. The main method is ωB97M-V, whose VV10 term is added after convergence, and B2GP-PLYP is a double hybrid. Each species has the spin that is lowest in ωB97M-V, unless all three other functionals put another lower. PBE0, and r²SCAN more so, tend to spread a hole or an extra electron too widely, which makes such ions too stable. An anion counts only if it holds its electron, in ωB97M-V and at its own structure, since the energy of one that doesn't depends on the basis.", "shared_terms": "Every method's value includes the same spin–orbit shift, from two-component X2C with Boettger's screening, in a split-valence basis, with 30% exact and 70% non-collinear Slater exchange, whose spin part is scaled where a transition metal's spin would otherwise change. In tests that scaling itself lowered a state by up to 0.14 eV (2% of an ionisation energy), and which states had it isn't recorded. The shift can also miss much of a degenerate level's lowering, which matters most in small radicals of heavy metals. Adiabatic values and thresholds are for 0 K, with the same unscaled zero-point energies. Vertical ones have none. An affinity is positive where the anion lies below the neutral.", "neutrals_whose_search_was_refined_in_PBE0-D3(BJ)_in_dft": ["TaCl4(NSi2H6)", "TaCl4", "NSi2H6"]}, "checks_against_measurements": ["On 24 measured vertical ionisation energies of transition metals' compounds (d⁰ and d¹⁰ halides and oxides, metallocenes and two carbonyls), ωB97M-V is off by a mean of 0.22 eV (2.3%), which passes the limit of 5% that was set beforehand, as do its trends. It had no case like this one, so this counts as unchecked.", "On 23 measured adiabatic ionisation energies of transition metals' compounds (small oxides, carbonyls, Cp compounds and three monofluorides), ωB97M-V is off by a mean of 0.22 eV (2.9%), which passes the limit of 5% that was set beforehand, as do its trends. It had no case like this one, so this counts as unchecked.", "On 36 measured adiabatic electron affinities of transition metals' compounds (mostly oxides and carbonyls, with only two halides), ωB97M-V is off by a mean of 0.20 eV (9.8%), which passes the limit of 12% that was set beforehand, as do its trends. It had no case like this one, so this counts as unchecked.", "On 14 measured vertical detachment energies (two thirds of them of metal halides' closed-shell anions), ωB97M-V is off by a mean of 0.13 eV (2.7%), but that is too few to judge. It gave no value for 1 more. Its mean signed error is -2.0%, and its largest is 0.22 eV. Its differences between related molecules are 17% off, and 5 of the 5 that are clearly not zero have the right sign. The other methods' mean errors are PBE0-D3(BJ) 11.1% on 14, r²SCAN-D4 15.0% on 14, B2GP-PLYP-D3(BJ) 5.4% on 14, CCSD(T) 1.2% on 14.", "On 16 measured thresholds of dissociative ionisation (of halomethanes, three hydrides and three carbonyls), ωB97M-V is off by a mean of 0.25 eV (2.1%), which passes the limit of 3% that was set beforehand, as do its trends. It had no case like this one, so this counts as unchecked.", "Vertical affinities and the other thresholds have no check of their own."], "check_of_the_search": "120 of these molecules, of up to 25 atoms, were drawn at random and calculated again from other starts, with twice the search. Of 63 main-group ones, 59 kept their ionisation energies and adiabatic affinity within 0.05 eV (about 0.5% of an ionisation energy), and in 1 a value changed by over 0.2 eV or only one search found the ion. Of 57 with a transition metal, 54 kept their ionisation energies and adiabatic affinity within 0.05 eV (about 0.5% of an ionisation energy), and in none a value changed by over 0.2 eV or only one search found the ion.", "check_in_a_second_code": "Psi4 1.11 repeated ωB97M-V's single points for 56 small molecules drawn at random, from its own first guess and with no search for the electronic state. Of 99 adiabatic ionisation energies and affinities, 88 agree within 0.02 eV (about 0.2% of an ionisation energy, or 1% of an affinity), and 9 differ by over 0.1 eV. In 8 of those Psi4's total energies are the higher, as they would be if it stopped in a higher state. The median difference is 0.3 meV. ", "doubts": ["Some of these results are doubtful; see the notes after them."], "ionisation": {"vertical_ionisation_energy": {"eV": {"ωB97M-V": 10.51, "PBE0-D3(BJ)": 10.15, "r²SCAN-D4": 9.92, "B2GP-PLYP-D3(BJ)": 10.51}, "agreement": "They agree on its sign, and span 0.59 eV (6% of ωB97M-V's).", "of_which_eV": {"spin–orbit": 0.0}}, "adiabatic_ionisation_energy": {"eV": {"ωB97M-V": 9.36, "PBE0-D3(BJ)": 9.15, "r²SCAN-D4": 9.05, "B2GP-PLYP-D3(BJ)": 9.36}, "agreement": "They agree on its sign, and span 0.31 eV (3% of ωB97M-V's).", "of_which_eV": {"zero-point": -0.04, "spin–orbit": 0.02}}, "the_ion's_relaxation_from_the_neutral's_structure_in_ωB97M-V_eV": -1.13, "the_orbital_that_is_emptied_in_ωB97M-V": {"percent_on": {"N 2p": 53, "Cl 3p": 21, "H 1s": 18}, "rms_radius_Å": 2.2, "without_that_electron_it_is_a": "doublet"}}, "attachment": {"vertical_electron_affinity": {"eV": {"ωB97M-V": 2.13, "PBE0-D3(BJ)": 1.95, "r²SCAN-D4": 1.8, "B2GP-PLYP-D3(BJ)": 1.85}, "agreement": "They agree on its sign, and span 0.33 eV (15% of ωB97M-V's).", "of_which_eV": {"spin–orbit": 0.07}}, "adiabatic_electron_affinity": {"eV": {"ωB97M-V": 2.46, "PBE0-D3(BJ)": 2.24, "r²SCAN-D4": 2.12, "B2GP-PLYP-D3(BJ)": 2.16}, "agreement": "They agree on its sign, and span 0.34 eV (14% of ωB97M-V's).", "of_which_eV": {"zero-point": 0.03, "spin–orbit": 0.07}}, "anion's_vertical_detachment_energy": {"eV": {"ωB97M-V": 2.82, "PBE0-D3(BJ)": 2.59, "r²SCAN-D4": 2.42, "B2GP-PLYP-D3(BJ)": 2.49}, "agreement": "They agree on its sign, and span 0.40 eV (14% of ωB97M-V's).", "of_which_eV": {"spin–orbit": 0.08}}, "the_ion's_relaxation_from_the_neutral's_structure_in_ωB97M-V_eV": -0.31, "the_extra_electron's_orbital_in_the_relaxed_anion_in_ωB97M-V": {"percent_on": {"Ta 5d": 69, "Cl 3p": 24, "beyond the free atoms' filled and partly filled shells": 8}, "rms_radius_Å": 1.7, "without_that_electron_it_is_a": "singlet"}}, "breaking": {"a_threshold_is": "The least energy that an electron has to bring, for two parts at rest in their lowest forms. An ion can appear later than that, since no barrier or rate of breaking is calculated, and attachment happens only at the molecule's resonances, which aren't calculated either. A negative threshold means that the step gives out energy. To break a bond into neutrals or an ion pair, an electron usually has to excite the molecule first, which can take several eV more than the energy given. Only the breaks that are listed were calculated, and another, such as one within a ligand or the loss of H2 or HX, may need less.", "breaks": [{"parts": [{"species": "TaCl3(NSi2H6)", "name": "trichloro(disilylamido)tantalum", "spins": {"TaCl3(NSi2H6)": "doublet", "TaCl3(NSi2H6)⁺": "singlet", "TaCl3(NSi2H6)⁻": "singlet"}, "in_ωB97M-V_eV": {"adiabatic ionisation energy": 6.49, "adiabatic electron affinity, to TaCl3(NSi2H6)⁻ (rearranged)": 2.02}, "notes": ["TaCl3(NSi2H6) has 1 further Ta–Si contact at a bonding distance (2.80 Å) and 1 further Ta–H contact at a bonding distance (2.24 Å).", "TaCl3(NSi2H6)⁻ has 1 stretched or broken Si–H bond (2.50 Å)."]}, {"species": "Cl", "name": "chlorine atom", "spins": {"Cl": "doublet", "Cl⁺": "triplet", "Cl⁻": "singlet"}, "in_ωB97M-V_eV": {"adiabatic ionisation energy": 12.99, "adiabatic electron affinity": 3.59}}], "thresholds": [{"bond dissociation energy at 0 K": "TaCl4(NSi2H6) → TaCl3(NSi2H6) + Cl", "eV": {"ωB97M-V": 3.82, "PBE0-D3(BJ)": 3.86, "r²SCAN-D4": 3.99, "B2GP-PLYP-D3(BJ)": 4.0}, "agreement": "They agree on its sign, and span 0.18 eV (5% of ωB97M-V's).", "of_which_eV": {"zero-point": -0.06, "spin–orbit": -0.06}}, {"dissociative ionisation": "e⁻ + TaCl4(NSi2H6) → TaCl3(NSi2H6)⁺ + Cl + 2 e⁻", "eV": {"ωB97M-V": 10.31, "PBE0-D3(BJ)": 10.25, "r²SCAN-D4": 10.3, "B2GP-PLYP-D3(BJ)": 10.26}, "agreement": "They agree on its sign, and span 0.06 eV (1% of ωB97M-V's).", "of_which_eV": {"zero-point": -0.04, "spin–orbit": -0.05}, "dissociation_energy_of_TaCl4(NSi2H6)⁺_into_these_in_ωB97M-V_eV": 0.95}, {"dissociative ionisation": "e⁻ + TaCl4(NSi2H6) → TaCl3(NSi2H6) + Cl⁺ + 2 e⁻", "eV": {"ωB97M-V": 16.81, "PBE0-D3(BJ)": 16.84, "r²SCAN-D4": 17.02, "B2GP-PLYP-D3(BJ)": 16.89}, "agreement": "They agree on its sign, and span 0.21 eV (1% of ωB97M-V's).", "of_which_eV": {"zero-point": -0.06, "spin–orbit": -0.03}, "dissociation_energy_of_TaCl4(NSi2H6)⁺_into_these_in_ωB97M-V_eV": 7.45}, {"dissociative attachment": "e⁻ + TaCl4(NSi2H6) → TaCl3(NSi2H6)⁻ (rearranged) + Cl", "eV": {"ωB97M-V": 1.81, "PBE0-D3(BJ)": 1.83, "r²SCAN-D4": 1.92, "B2GP-PLYP-D3(BJ)": 1.95}, "agreement": "They agree on its sign, and span 0.14 eV (8% of ωB97M-V's).", "of_which_eV": {"zero-point": -0.12, "spin–orbit": -0.02}, "dissociation_energy_of_TaCl4(NSi2H6)⁻_into_these_in_ωB97M-V_eV": 4.26}, {"dissociative attachment": "e⁻ + TaCl4(NSi2H6) → TaCl3(NSi2H6) + Cl⁻", "eV": {"ωB97M-V": 0.24, "PBE0-D3(BJ)": 0.34, "r²SCAN-D4": 0.42, "B2GP-PLYP-D3(BJ)": 0.49}, "agreement": "They agree on its sign, and span 0.25 eV (104% of ωB97M-V's).", "of_which_eV": {"zero-point": -0.06, "spin–orbit": -0.02}, "dissociation_energy_of_TaCl4(NSi2H6)⁻_into_these_in_ωB97M-V_eV": 2.69}, {"ion pair": "e⁻ + TaCl4(NSi2H6) → TaCl3(NSi2H6)⁺ + Cl⁻ + e⁻", "eV": {"ωB97M-V": 6.73, "PBE0-D3(BJ)": 6.73, "r²SCAN-D4": 6.73, "B2GP-PLYP-D3(BJ)": 6.75}, "agreement": "They agree on its sign, and span 0.02 eV (0% of ωB97M-V's).", "of_which_eV": {"zero-point": -0.04, "spin–orbit": -0.01}}]}, {"parts": [{"species": "TaCl4", "name": "tantalum tetrachloride", "spins": {"TaCl4": "doublet", "TaCl4⁺": "singlet", "TaCl4⁻": "triplet"}, "in_ωB97M-V_eV": {"adiabatic ionisation energy": 7.26, "adiabatic electron affinity": 1.92}}, {"species": "NSi2H6", "name": "disilylaminyl radical", "spins": {"NSi2H6": "doublet", "NSi2H6⁺": "singlet", "NSi2H6⁻": "singlet"}, "in_ωB97M-V_eV": {"adiabatic ionisation energy, to NSi2H6⁺ (rearranged)": 5.74, "adiabatic electron affinity": 2.97}, "notes": ["NSi2H6⁺ has 1 stretched or broken Si–H bond (2.29 Å) and 1 new N–H contact at a bonding distance (1.02 Å).", "In the search's def2-SVP, the lowest form with the neutral's bonds is a triplet 3.4 eV higher, which may not be a minimum."]}], "thresholds": [{"bond dissociation energy at 0 K": "TaCl4(NSi2H6) → TaCl4 + NSi2H6", "eV": {"ωB97M-V": 3.82, "PBE0-D3(BJ)": 3.84, "r²SCAN-D4": 3.77, "B2GP-PLYP-D3(BJ)": 4.23}, "agreement": "They agree on its sign, and span 0.46 eV (12% of ωB97M-V's).", "of_which_eV": {"zero-point": -0.14, "spin–orbit": 0.01}}, {"dissociative ionisation": "e⁻ + TaCl4(NSi2H6) → TaCl4⁺ + NSi2H6 + 2 e⁻", "eV": {"ωB97M-V": 11.08, "PBE0-D3(BJ)": 10.97, "r²SCAN-D4": 10.79, "B2GP-PLYP-D3(BJ)": 11.26}, "agreement": "They agree on its sign, and span 0.47 eV (4% of ωB97M-V's).", "of_which_eV": {"zero-point": -0.11, "spin–orbit": 0.03}, "dissociation_energy_of_TaCl4(NSi2H6)⁺_into_these_in_ωB97M-V_eV": 1.72}, {"dissociative ionisation": "e⁻ + TaCl4(NSi2H6) → TaCl4 + NSi2H6⁺ (rearranged) + 2 e⁻", "eV": {"ωB97M-V": 9.56, "PBE0-D3(BJ)": 9.7, "r²SCAN-D4": 9.79, "B2GP-PLYP-D3(BJ)": 9.92}, "agreement": "They agree on its sign, and span 0.36 eV (4% of ωB97M-V's).", "of_which_eV": {"zero-point": 0.01, "spin–orbit": 0.01}, "dissociation_energy_of_TaCl4(NSi2H6)⁺_into_these_in_ωB97M-V_eV": 0.2}, {"dissociative attachment": "e⁻ + TaCl4(NSi2H6) → TaCl4⁻ + NSi2H6", "eV": {"ωB97M-V": 1.9, "PBE0-D3(BJ)": 2.05, "r²SCAN-D4": 2.07, "B2GP-PLYP-D3(BJ)": 2.49}, "agreement": "They agree on its sign, and span 0.59 eV (31% of ωB97M-V's).", "of_which_eV": {"zero-point": -0.17, "spin–orbit": -0.01}, "dissociation_energy_of_TaCl4(NSi2H6)⁻_into_these_in_ωB97M-V_eV": 4.36}, {"dissociative attachment": "e⁻ + TaCl4(NSi2H6) → TaCl4 + NSi2H6⁻", "eV": {"ωB97M-V": 0.85, "PBE0-D3(BJ)": 0.98, "r²SCAN-D4": 0.92, "B2GP-PLYP-D3(BJ)": 1.29}, "agreement": "They agree on its sign, and span 0.44 eV (52% of ωB97M-V's).", "of_which_eV": {"zero-point": -0.16, "spin–orbit": 0.01}, "dissociation_energy_of_TaCl4(NSi2H6)⁻_into_these_in_ωB97M-V_eV": 3.31}, {"ion pair": "e⁻ + TaCl4(NSi2H6) → TaCl4⁻ + NSi2H6⁺ (rearranged) + e⁻", "eV": {"ωB97M-V": 7.64, "PBE0-D3(BJ)": 7.91, "r²SCAN-D4": 8.09, "B2GP-PLYP-D3(BJ)": 8.18}, "agreement": "They agree on its sign, and span 0.54 eV (7% of ωB97M-V's).", "of_which_eV": {"zero-point": -0.02, "spin–orbit": -0.01}}]}], "notes": ["In ωB97M-V the lowest dissociative ionisation here is e⁻ + TaCl4(NSi2H6) → TaCl4 + NSi2H6⁺ (rearranged) + 2 e⁻, at 9.56 eV. It's the lowest in the other methods too.", "Of the thresholds given, the lowest whose ion keeps its own bonds is e⁻ + TaCl4(NSi2H6) → TaCl3(NSi2H6)⁺ + Cl + 2 e⁻, at 10.31 eV.", "In ωB97M-V the lowest dissociative attachment here is e⁻ + TaCl4(NSi2H6) → TaCl3(NSi2H6) + Cl⁻, at 0.24 eV. It's the lowest in the other methods too."]}, "structures": [{"species": "TaCl4(NSi2H6)", "spin": "singlet", "in_ωB97X-D3(BJ)": {"parts": [{"part": "Ta", "count": 1, "Hirshfeld_charge_e": 0.66}, {"part": "Cl", "count": 2, "distances_Å": {"Ta–Cl": 2.296}, "Hirshfeld_charge_e": -0.14}, {"part": "Cl", "count": 2, "distances_Å": {"Ta–Cl": 2.336}, "Hirshfeld_charge_e": -0.15}, {"part": "NSi2H6", "count": 1, "distances_Å": {"Ta–N": 1.903}, "Hirshfeld_charge_e": -0.08}], "angles_degrees": {"Cl–Ta–Cl": [88, 89, 132, 174], "Cl–Ta–N": [93, 114]}, "zero_point_energy_eV": 1.738, "atoms_Å": "Ta 0.000 0.000 0.000; Cl -2.253 -0.400 0.190; Cl -0.352 0.783 -2.173; Cl 0.229 -0.599 2.246; Cl 1.259 1.878 0.403; Si 2.120 -1.372 -1.967; N 1.009 -1.497 -0.601; Si 0.874 -3.075 0.180; H 1.402 -1.692 -3.219; H 2.700 -0.013 -2.002; H 3.190 -2.371 -1.717; H 1.155 -4.079 -0.877; H -0.502 -3.252 0.687; H 1.875 -3.177 1.264"}}, {"species": "TaCl4(NSi2H6)⁺", "spin": "doublet", "⟨S²⟩_in_ωB97M-V": 0.76, "starts_relaxed": {"by the learned potential": 22, "by DFT": 3}, "in_ωB97X-D3(BJ)": {"parts": [{"part": "Ta", "count": 1, "Hirshfeld_charge_e": 0.64, "Hirshfeld_spin": -0.01}, {"part": "Cl", "count": 2, "distances_Å": {"Ta–Cl": 2.3}, "Hirshfeld_charge_e": -0.03, "Hirshfeld_spin": 0.09}, {"part": "Cl", "count": 1, "distances_Å": {"Ta–Cl": 2.241}, "Hirshfeld_charge_e": -0.02, "Hirshfeld_spin": -0.01}, {"part": "Cl", "count": 1, "distances_Å": {"Ta–Cl": 2.216}, "Hirshfeld_charge_e": 0.02, "Hirshfeld_spin": 0.0}, {"part": "NSi2H6", "count": 1, "distances_Å": {"Ta–N": 2.119}, "Hirshfeld_charge_e": 0.43, "Hirshfeld_spin": 0.85}], "angles_degrees": {"Cl–Ta–Cl": [96, 97, 100, 109, 152], "Cl–Ta–N": [77, 109, 142]}, "zero_point_energy_eV": 1.695, "atoms_Å": "Ta 0.000 0.000 0.000; Cl -0.254 2.122 -0.849; Cl 0.750 0.626 2.017; Cl 1.721 -0.685 -1.216; Cl -0.851 -2.031 0.654; Si -1.995 -0.723 -2.835; N -1.776 -0.150 -1.146; Si -2.972 0.458 0.033; H -1.082 0.127 -3.625; H -3.421 -0.545 -3.171; H -1.566 -2.136 -2.782; H -3.554 1.707 -0.485; H -2.040 0.720 1.182; H -3.918 -0.627 0.345"}}, {"species": "TaCl4(NSi2H6)⁻", "spin": "doublet", "⟨S²⟩_in_ωB97M-V": 0.75, "starts_relaxed": {"by the learned potential": 22, "by DFT": 3}, "in_ωB97X-D3(BJ)": {"parts": [{"part": "Ta", "count": 1, "Hirshfeld_charge_e": 0.48, "Hirshfeld_spin": 0.77}, {"part": "Cl", "count": 2, "distances_Å": {"Ta–Cl": 2.353}, "Hirshfeld_charge_e": -0.27, "Hirshfeld_spin": 0.05}, {"part": "Cl", "count": 2, "distances_Å": {"Ta–Cl": 2.422}, "Hirshfeld_charge_e": -0.28, "Hirshfeld_spin": 0.06}, {"part": "NSi2H6", "count": 1, "distances_Å": {"Ta–N": 1.971}, "Hirshfeld_charge_e": -0.37, "Hirshfeld_spin": 0.01}], "angles_degrees": {"Cl–Ta–Cl": [90, 120, 179], "Cl–Ta–N": [90, 120]}, "zero_point_energy_eV": 1.709, "atoms_Å": "Ta 0.000 0.000 0.000; Cl 1.092 1.814 1.025; Cl -0.237 -1.089 2.150; Cl 0.249 1.067 -2.161; Cl -2.339 0.030 -0.239; Si 2.341 -1.313 -1.771; N 1.041 -1.541 -0.652; Si 0.661 -3.142 -0.114; H 1.913 -1.409 -3.189; H 3.065 -0.043 -1.533; H 3.318 -2.423 -1.538; H 1.077 -4.078 -1.207; H -0.794 -3.331 0.084; H 1.410 -3.542 1.103"}}], "notes_on_the_results": {"doubts": ["The singlet of TaCl4⁻ lies too close to its triplet to be sure of its spin."]}, "run_times": ["ωB97X-D3(BJ) relaxations of a neutral species, with its vibrations, and its single points in four functionals and with spin–orbit coupling, and its ions at that structure, its Hartree–Fock orbitals and its dipole in small fields, in PySCF, 3 runs (5 to 14 atoms): 790 to 2,639 s each on 8 vCPUs (AMD EPYC).", "search over the ions' shapes, conformers and spins, with the learned potential OrbMol-v2, 4 runs (5 to 14 atoms): 27 to 98 s each on 4 vCPUs (AMD EPYC).", "ωB97X-D3(BJ) relaxations of a cation, with its vibrations, and its single points in four functionals and with spin–orbit coupling, in PySCF, 3 runs (5 to 14 atoms): 286 to 2,480 s each on 8 vCPUs (AMD EPYC).", "ωB97X-D3(BJ) relaxations of an anion, with its vibrations, and its single points in four functionals and with spin–orbit coupling, in PySCF, 3 runs (5 to 14 atoms): 1,325 to 3,461 s each on 8 vCPUs (AMD EPYC).", "search over shapes, conformers and spins, with the learned potential OrbMol-v2 (13 atoms): 32 s on 4 vCPUs (AMD EPYC).", "ωB97X-D3(BJ) relaxations of a neutral species, with its vibrations, and its single points in four functionals and with spin–orbit coupling, and its ions at that structure, its Hartree–Fock orbitals and its dipole in small fields, in PySCF, 2 runs (1 to 9 atoms): 20 to 539 s each on 4 vCPUs (AMD EPYC).", "ωB97X-D3(BJ) relaxations of a cation, with its vibrations, and its single points in four functionals and with spin–orbit coupling, in PySCF, 2 runs (1 to 9 atoms): 14 to 224 s each on 4 vCPUs (AMD EPYC).", "ωB97X-D3(BJ) relaxations of an anion, with its vibrations, and its single points in four functionals and with spin–orbit coupling, in PySCF, 2 runs (1 to 9 atoms): 13 to 320 s each on 4 vCPUs (AMD EPYC)."]}